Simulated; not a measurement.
{"formula": "Sr2Rh3IrGe4", "space_group": "P-4m2", "property": "band gap", "method": {"name": "HSE06, without phonons or spin–orbit coupling", "program": "dft", "known_error": "In our tests HSE06 closed several narrow gaps, of up to 0.3 eV, and an optical one of 0.75 eV. A zero can also be false where the real crystal has a lower symmetry."}, "structure": {"cell": {"a": 4.194, "c": 10.846}, "sites": [["Sr", "2g", 0, 0.5, 0.2503], ["Rh", "1a", 0, 0, 0], ["Rh", "1b", 0.5, 0.5, 0], ["Rh", "1c", 0.5, 0.5, 0.5], ["Ir", "1d", 0, 0, 0.5], ["Ge", "2g", 0, 0.5, 0.6175], ["Ge", "2g", 0, 0.5, 0.8836]], "relaxed_in": "r²SCAN", "starting_structure": "a guess, made by putting other elements into another crystal's structure, and relaxing or resizing it with learned potentials"}, "values": {"band_gap_eV": 0.0, "band_gap_with_spin_orbit_eV": null}, "ground_state": {"method": "r²SCAN", "program": "dft", "energy_above_hull_meV_per_atom": 0, "band_gap_eV": 0.0, "band_gap_with_spin_orbit_eV": 0.0, "magnetic_order": "none"}, "notes_on_the_results": {"notes": ["HSE06 with spin–orbit coupling wasn't run, since so plain a metal would have no gap with it either."]}, "run_times": {"this_property": ["HSE06 single point with band energies (10 atoms, 147 k-points, bands at 8 k-points): 55 s on 16 vCPUs (AMD EPYC)."]}}